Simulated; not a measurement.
{"formula": "Hf2NiRuSb2", "space_group": "I-42d", "property": "surface energy and band edges", "of": {"face": "(1 0 1)", "termination": "half a plane of HfSb, with Ru at 0.69 Å, HfSb at 1.40 Å and Ni at 2.07 Å beneath it as cut"}, "method": {"name": "r²SCAN on a slab, with HSE06 for the band edges that are marked so", "program": "dft", "known_error": "In our tests on ten faces, ionisation energies were on average 0.4 eV off in HSE06 and 0.8 in r²SCAN, and up to 1.1 and 1.7 too low (MgO), and seven faces' affinities 0.3 and 0.4 eV off on average, and up to 0.9 and 1.2; the surface energy is untested."}, "notes": ["The slab has no spin, so any moment that Ni would take up at the face is left out.", "The band edges given are the crystal's own.", "The surface stress is rough: in our test on one face of a metal, it went from 0.8 to 1.9 N/m with the mesh and the thickness.", "The cut leaves half of one plane on each side, and a face that ends in a whole plane can have very different values.", "The slab is bare and stoichiometric. A learned potential (PET-OMat) chose its cut and starting positions, from which r²SCAN relaxed it, with its middle held. A reconstruction may have been missed.", "The values leave out spin–orbit coupling."], "caution": "Some of these results are doubtful; see the notes after them.", "structure": {"cell": {"a": 6.184, "c": 12.343}, "sites": [["Hf", "8d", 0.2479, 0.25, 0.125], ["Ni", "4a", 0, 0, 0], ["Ru", "4b", 0, 0, 0.5], ["Sb", "8d", 0.7551, 0.25, 0.125]], "relaxed_in": "r²SCAN", "starting_structure": "a calculated one from the Open Quantum Materials Database", "slab": {"atoms": 72, "thickness_A": 16.6, "surface_cell": {"a": 6.18, "b": 13.81, "gamma": 90.0}}}, "values": {"surface_energy_J_per_m2": 1.95, "ionisation_energy_eV": 4.04, "electron_affinity_eV": 3.47, "ionisation_energy_hse06_eV": 4.18, "electron_affinity_hse06_eV": 3.41, "work_function_eV": 3.84, "gap_at_face_eV": 0.0, "tensile_surface_stress_averaged_over_directions_N_per_m": 2.1, "outer_atoms_move_out_from_slab_middle_A": {"Hf": -0.25, "Sb": 0.07}}, "ground_state": {"method": "r²SCAN", "program": "dft", "energy_above_hull_meV_per_atom": 0, "magnetic_order": "none"}, "notes_on_the_results": {"notes": ["The face has states of its own at the Fermi level. Moments or a larger reconstruction could open a gap and lower the energy.", "The band edges in HSE06 rest on its gap for the crystal, of 0.76 eV. In our tests on eight semiconductors of Ru or Ir, HSE06's gaps were 0.3 eV wider than measured on average, and r²SCAN's were the nearer in six.", "HSE06 was run on a mesh that is coarse for a slab with no gap, so its band edges are less sure.", "The cut breaks 14.1 Hf–Sb (3.09 to 3.14 Å), 7.0 Hf–Ru (2.68 Å), 7.0 Ru–Sb (2.69 Å), 2.3 Hf–Ni (2.67 Å) and 2.3 Ni–Sb (2.66 Å) bonds per nm², for the two new faces together.", "Another cut of this face gives 1.94 J/m², as the mean of its two sides.", "Another cut of this face, which the learned potential puts about as low or lower, wasn't calculated to the end or failed a check.", "The remaining notes are on the crystal's structure and ground state.", "Without spin–orbit coupling, a narrow gap in r²SCAN of a compound of Sb, Te, Hg or Tl can be too wide as well as too narrow."]}, "run_times": {"this_property": ["The learned potential PET-OMat, first guess at the structure, which DFT may not use (12 atoms): 10 s on 4 vCPUs (AMD EPYC).", "The learned potential PET-OMat, screening and relaxations of candidate slabs, 4 runs (at most 128 atoms): from 28 s (1 face) to 3.4 min (12 faces) on 16 vCPUs, summing to 5.8 min.", "r²SCAN relaxation in a fixed cell, 14 runs (cell with vacuum): from 49 s (24 atoms, 16 k-points, 6 steps) to 6.9 min (36 atoms, 36 k-points, 7 steps) on 16 vCPUs (Intel Xeon), summing to 33 min.", "r²SCAN single point, 24 runs: from 16 s (24 atoms, 12 k-points, cell with vacuum) to 9.9 min (36 atoms, 72 k-points, cell with vacuum) on 16 vCPUs, summing to 61 min.", "r²SCAN single point, 5 runs: from 23 s (12 atoms, 128 k-points) to 83 s (12 atoms, 140 k-points) on 4 vCPUs (Intel Xeon), summing to 4.8 min.", "r²SCAN single point with band energies, 2 runs (cell with vacuum): 8.3 min (60 atoms, 16 k-points, bands at 20 k-points) and 12 min (72 atoms, 36 k-points, bands at 14 k-points) on 16 vCPUs (Intel Xeon).", "r²SCAN single point with band energies (12 atoms, 75 k-points, bands at 1 k-point): 18 s on 4 vCPUs (Intel Xeon).", "HSE06 single point with band energies (12 atoms, 75 k-points, bands at 3 k-points): 34 s on 16 vCPUs (AMD EPYC).", "HSE06 single point, 5 runs (cell with vacuum): from 2.8 min (24 atoms, 12 k-points) to 17 min (48 atoms, 8 k-points) on 16 vCPUs (Intel Xeon), summing to 32 min.", "Together these used 41 vCPU-hours.", "These runs were for 6 cuts of its faces together."]}}